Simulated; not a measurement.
{"formula": "C14H14CdO8", "space_group": "P-1", "property": "refractive index and optical absorption", "method": {"name": "r²SCAN+rVV10 by independent particles, moved to HSE06's gap, without excitons, local fields, phonons or spin–orbit coupling", "program": "dft", "known_error": "In our tests on 54 crystals with direct gaps over 1.2 eV, it missed the refractive index measured below the gap by 3% on average, while Abbe numbers were about a quarter too high, and absorption near the edge was often only half the measured."}, "notes": ["Local fields would lower the index and the absorption most for light polarised perpendicular to its chains.", "The onsets share the error of HSE06's gap. In our tests on 150 semiconductors to which it gave 1 to 4 eV, HSE06 missed the measured gap by 0.3 eV on average, and was up to about 1 eV too narrow in ionic ones.", "Coordinates of k are in the reciprocal axes of the conventional cell.", "The remaining notes are on the crystal's structure and ground state.", "The gap in r²SCAN+rVV10 is typically 20 to 30% too narrow, by our tests."], "values": {"refractive_index_at_long_wavelengths": 1.79, "electronic_permittivity": 3.22, "refractive_index_at_589_nm": 1.85, "refractive_index_at_589_nm_by_polarisation": {"at 38° from b": 1.55, "along a": 1.89, "at 30° from c": 2.09}, "birefringence_at_long_wavelengths": 0.457, "birefringence_at_589_nm": 0.542, "abbe_number": 17, "onset_of_direct_absorption_at_1_per_μm_eV": 3.92, "onset_above_band_gap_eV": 0.03, "onset_of_direct_absorption_at_10_per_μm_eV": 4.05, "direct_absorption_at_589_nm_per_μm": 0, "efficiency_of_an_ideal_solar_cell_0.5_μm_thick_by_direct_absorption_percent": 0.1}, "structure": {"cell": {"a": 6.884, "b": 8.092, "c": 12.956, "alpha": 90.99, "beta": 83.46, "gamma": 71}, "sites": [["Cd", "2i", 0.1218, 0.2712, 0.0175], ["H", "2i", 0.0569, 0.8345, 0.4541], ["H", "2i", 0.0811, 0.6733, 0.6142], ["H", "2i", 0.077, 0.4704, 0.2483], ["H", "2i", 0.1457, -0.0034, 0.8699], ["H", "2i", 0.136, 0.0419, 0.6929], ["H", "2i", 0.2107, -0.0008, 0.3385], ["H", "2i", 0.3088, 0.6737, 0.0585], ["H", "2i", 0.3827, -0.0317, 0.8863], ["H", "2i", 0.2618, 0.6692, 0.7817], ["H", "2i", 0.2215, 0.8387, 0.9964], ["H", "2i", 0.3102, 0.4688, 0.7091], ["H", "2i", 0.3062, 0.8151, 0.2468], ["H", "2i", 0.3713, 0.7706, 0.4276], ["H", "2i", 0.3842, 0.6315, 0.5936], ["C", "2i", 0.0703, 0.3382, 0.3903], ["C", "2i", 0.0931, 0.1789, 0.5523], ["C", "2i", 0.1565, 0.4167, 0.3139], ["C", "2i", 0.1762, 0.266, 0.4746], ["C", "2i", 0.1983, 0.1107, 0.6336], ["C", "2i", 0.232, 0.0642, 0.1806], ["C", "2i", 0.2884, 0.4449, 0.8703], ["C", "2i", 0.3122, 0.9459, 0.266], ["C", "2i", 0.3523, 0.5294, 0.7758], ["C", "2i", 0.3574, 0.4241, 0.3182], ["C", "2i", 0.3751, 0.2806, 0.481], ["C", "2i", 0.3938, 0.129, 0.6409], ["C", "2i", 0.4638, 0.3602, 0.4008], ["C", "2i", 0.4805, 0.2129, 0.5666], ["O", "2i", 0.0442, 0.1019, 0.1687], ["O", "2i", 0.093, 0.4719, 0.8891], ["O", "2i", 0.1838, 0.7451, 0.0316], ["O", "2i", 0.2372, 0.0087, 0.9196], ["O", "2i", 0.3545, 0.1222, 0.1239], ["O", "2i", 0.4143, 0.3491, 0.9235], ["O", "2i", 0.4326, 0.4973, 0.2353], ["O", "2i", 0.4827, 0.0587, 0.7254]], "relaxed_in": "r²SCAN+rVV10", "starting_structure": "a measured one from the Crystallography Open Database"}, "ground_state": {"method": "r²SCAN+rVV10", "program": "dft", "energy_above_hull_meV_per_atom": 173, "magnetic_order": "none"}, "notes_on_the_results": {"notes": ["Every transition is moved up by 0.70 eV, which makes the least direct gap 3.92 eV, as in HSE06. The band gap in HSE06 is 3.88 eV, and without phonons nothing is absorbed between the two.", "The transition across r²SCAN+rVV10's least direct gap, at a point near k = (0.12, 0.19, 0.03), is weak: its Kane energy 2|p|²/m is 0.15 eV, as a mean over polarisations. The first transition at that point whose mean Kane energy is 1 eV or more lies 0.44 eV higher.", "Some polarisation reaches 1 per μm at 3.92 eV, and at 4.41 eV all of them do, a spread of 0.49 eV. The first polarisation lies at 21° from a and the last at 39° from b, 87° apart.", "Up to 11 eV, the mean ε₂, smoothed by 0.1 eV, has peaks of 5.0 at 4.4 eV, 3.2 at 5.1 eV and 2.4 at 7.6 eV."]}, "run_times": {"this_property": ["HSE06 single point with band energies (74 atoms, 12 k-points, bands at 8 k-points): 40 s on 32 vCPUs (AMD EPYC).", "r²SCAN+rVV10 single point with independent-particle optics (74 atoms, 24 k-points, 308 bands, k·p interpolation between the k-points): 74 s on 16 vCPUs (AMD EPYC).", "r²SCAN+rVV10 single point with independent-particle optics (74 atoms, 24 k-points, 1 k-point for the optics, 101 empty bands): 64 s on 16 vCPUs (AMD EPYC).", "Together these used 58 vCPU-minutes."]}}